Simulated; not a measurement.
{"formula": "SrCoNi", "space_group": "Imma", "property": "Bader charges", "method": {"name": "r²SCAN, with Bader's analysis of the density", "program": "our DFT code", "known_error": "In our tests on over 100 crystals, our DFT code's and VASP's mean charges of an element differed by 0.01 e in the median, and by about 0.3 e at most, in perchlorates, where our DFT code's match a calculation with all the electrons."}, "notes": ["A Bader charge is not an oxidation state: in a salt it's usually smaller, and in an alloy it also counts how the atoms share the space.", "Our own script averages the atoms' charges, and gives any maximum of the density on a bond between two like atoms of a non-metal or metalloid to those atoms.", "Electrons between the atoms, as in an electride, count as an atom's unless the density has a maximum there.", "The remaining notes are on the crystal's structure and ground state.", "r²SCAN puts the magnetic metals Cr, Fe and Co too low in energy beside many of their compounds, so one that has been made can seem unstable, most of all where that element is among its competing phases.", "r²SCAN can give a metal moments that are too large, or that the real one lacks, and can choose the wrong order."], "structure": {"cell": {"a": 5.008, "b": 5.472, "c": 7.602}, "sites": [["Sr", "4e", 0, 0.25, 0.6218], ["Ni", "4a", 0, 0, 0], ["Co", "4c", 0.25, 0.25, 0.25]], "relaxed_in": "r²SCAN", "starting_structure": "a guess, made by putting other elements into a known structure and scaling its cell"}, "values": {"mean_charges_e": {"Sr": 1.17, "Co": -0.45, "Ni": -0.72}, "mean_basin_volumes_Å3": {"Sr": 16.9, "Ni": 17.9, "Co": 17.3}}, "ground_state": {"method": "r²SCAN", "program": "our DFT code", "energy_above_hull_meV_per_atom": 296, "magnetic_order": "ferromagnetic"}, "run_times": {"this_property": ["Our DFT code, r²SCAN single point with Bader charges (6 atoms, 10×10×10 k-mesh, spin-polarised): 39 s on 16 vCPUs (AMD EPYC)."]}}